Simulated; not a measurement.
{"formula": "CsBiCuF6", "space_group": "P1", "property": "Bader charges", "method": {"name": "r²SCAN+U (U = 3 eV on Cu), with Bader's analysis of the density", "program": "our DFT code", "known_error": "In our tests on over 100 crystals, our DFT code's and VASP's mean charges of an element differed by 0.01 e in the median, and by about 0.3 e at most, in perchlorates, where our DFT code's match a calculation with all the electrons."}, "notes": ["A Bader charge is not an oxidation state: in a salt it's usually smaller, and in an alloy it also counts how the atoms share the space.", "Our own script averages the atoms' charges, and gives any maximum of the density on a bond between two like atoms of a non-metal or metalloid to those atoms.", "The values leave out spin–orbit coupling.", "The remaining notes are on the crystal's structure and ground state.", "In our tests on five chlorides and bromides, the gap in r²SCAN with a U was up to 1.5 eV too narrow. We have tested no fluoride, whose gap may be several eV too narrow.", "r²SCAN+U can choose the wrong magnetic order, or give one to a crystal that really has none.", "Where Cu is beyond divalent, the gap and the moments can be false: r²SCAN with a U gave both to LaCuO₃, whose films are paramagnetic metals (Wang et al., arXiv:2504.07369, 2025)."], "caution": "The crystal's structure or ground state is in some doubt; see the notes after the results.", "structure": {"cell": {"a": 5.469, "b": 5.76, "c": 6.074, "alpha": 89.66, "beta": 88.41, "gamma": 66.72}, "sites": [["Cs", "1a", 0, 0, 0], ["Bi", "1a", 0.6814, 0.6549, 0.4952], ["Cu", "1a", 0.3206, 0.3022, 0.4398], ["F", "1a", 0.0369, 0.2566, 0.5915], ["F", "1a", 0.0482, 0.5177, 0.2478], ["F", "1a", 0.3044, 0.6564, 0.6225], ["F", "1a", 0.5039, 0.9039, 0.2337], ["F", "1a", 0.5721, 0.0706, 0.632], ["F", "1a", 0.5898, 0.3896, 0.2877]], "relaxed_in": "r²SCAN+U (U = 3 eV on Cu)", "starting_structure": "a calculated one from the Alexandria database"}, "values": {"mean_charges_e": {"Cs": 0.94, "Bi": 2.21, "Cu": 1.41, "F": -0.76}, "mean_basin_volumes_Å3": {"Cs": 36.8, "Bi": 19.8, "Cu": 9.6, "F": 16.2}}, "ground_state": {"method": "r²SCAN+U", "program": "our DFT code", "energy_above_hull_meV_per_atom": 62, "magnetic_order": "ferromagnetic", "kind_of_order_is_decided_in_this_method": false}, "notes_on_the_results": {"notes": ["The basins leave out 7% of the cell, where the density is under 0.001 electrons per bohr³.", "The remaining notes are on the crystal's structure and ground state.", "The magnetic order is undecided, since the lowest states are too close to rank with confidence.", "The gap depends on the order: in r²SCAN+U and on the same k-points, another state, with opposed spins and no net moment, has a gap that is 0.09 eV wider."]}, "run_times": {"this_property": ["Our DFT code, r²SCAN+U single point with Bader charges (9 atoms, 216 k-points, spin-polarised): 62 s on 16 vCPUs (Intel Xeon)."]}}